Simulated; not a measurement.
{"formula": "Cu2Fe3Ti(PO4)6", "space_group": "P1", "property": "magnetic ground state among collinear orders", "method": {"name": "r²SCAN+U (U = 2.5 eV on Fe and 1.4 eV on Ti)", "program": "dft", "known_error": "On oxides and halides with a U in our tests, it told rightly whether a magnet has a net moment or is an antiferromagnet in 158 of 184, missed measured ordered moments by 0.3 μB on average, and gave an order to 10 of 11 that really have none. Its competing phases and elements may have used any of our builds. Put on one zero, their energies agreed within 0.13 meV per atom in nine of ten, but about one magnetic run in fifty ended in another state."}, "notes": ["The moments are spins alone, and a site's is that within a sphere whose radius is about 0.4 of its atom's shortest bond.", "A label such as Cu1 counts that element's sites, in the structure's order.", "Moments that are too large can reverse the polarisation's sign, as they do in iron.", "r²SCAN binds monovalent Cu in oxides too weakly against divalent Cu and the metal, by about 0.1 eV for each Cu atom in our test against measurement. So it makes Cu₂O unstable against CuO and Cu, though the real one is stable."], "caution": "Some of these results are doubtful; see the notes after them.", "values": {"magnetic_order": "ferrimagnetic", "kind_of_order_is_decided_in_this_method": false, "net_moment_μB_per_formula_unit": 4.35, "magnetisation_T": 0.12, "site_moments_μB": {"Cu1": -0.89, "Cu2": 0.78, "Fe1": 3.94, "Fe2": -3.99, "Fe3": 3.97, "O20": 0.07, "O1": 0.05, "O16": 0.06, "O11": 0.05, "O7": 0.06, "O24": 0.06, "O9": 0.06, "O5": 0.07, "O13": -0.08, "O17": -0.08, "O21": -0.09, "O10": -0.04, "O22": -0.03, "O2": -0.04, "O6": -0.04}, "spin_polarisation_at_fermi_level_percent": -10, "list_of_orders_from_another_structure_or_filling": [{"order": "spins opposed in all of the Cu–Fe pairs at 2.92 Å, all of the Fe–Fe pairs at 4.29 Å and 4/9 of the Cu–Fe pairs at 4.96 Å", "energy_meV_per_magnetic_atom": -37}, {"order": "the ground state's order (spins opposed in all of the Cu–Fe pairs at 2.92 Å, all of the Fe–Fe pairs at 4.29 Å and none of the Cu–Fe pairs at 4.96 Å)", "energy_meV_per_magnetic_atom": -36}, {"order": "spins opposed in all of the Cu–Fe pairs at 2.92 Å, none of the Fe–Fe pairs at 4.29 Å and 5/9 of the Cu–Fe pairs at 4.96 Å", "energy_meV_per_magnetic_atom": -36}, {"order": "Cu opposed to Fe (spins opposed in all of the Cu–Fe pairs at 2.92 Å, none of the Fe–Fe pairs at 4.29 Å and all of the Cu–Fe pairs at 4.96 Å)", "energy_meV_per_magnetic_atom": -35}, {"order": "parallel spins", "energy_meV_per_magnetic_atom": 0}]}, "structure": {"cell": {"a": 8.301, "b": 8.34, "c": 8.543, "alpha": 118.97, "beta": 91.51, "gamma": 118.28}, "sites": [["Cu", "1a", 0, 0, 0], ["Cu", "1a", 0.4985, 0.9985, 0.4977], ["Fe", "1a", 0.1421, 0.7092, 0.8507], ["Fe", "1a", 0.6401, 0.7103, 0.3521], ["Fe", "1a", 0.8574, 0.2931, 0.1492], ["Ti", "1a", 0.359, 0.2924, 0.6482], ["P", "1a", 0.0529, 0.7947, 0.5397], ["P", "1a", 0.2434, 0.4828, 0.0361], ["P", "1a", 0.4544, 0.2061, 0.2513], ["P", "1a", 0.5445, 0.8002, 0.7507], ["P", "1a", 0.7547, 0.5229, 0.9662], ["P", "1a", 0.9446, 0.209, 0.4595], ["O", "1a", 0.0218, 0.5771, 0.3896], ["O", "1a", 0.0604, 0.8326, 0.7371], ["O", "1a", 0.0819, 0.2938, 0.0461], ["O", "1a", 0.1102, 0.193, 0.5192], ["O", "1a", 0.1677, 0.5875, 0.9806], ["O", "1a", 0.2555, 0.0352, 0.0889], ["O", "1a", 0.258, 0.9767, 0.5639], ["O", "1a", 0.3163, 0.3708, 0.8816], ["O", "1a", 0.391, 0.8329, 0.8221], ["O", "1a", 0.3981, 0.6645, 0.2316], ["O", "1a", 0.4369, 0.166, 0.4131], ["O", "1a", 0.4884, 0.5661, 0.68], ["O", "1a", 0.4995, 0.4325, 0.3232], ["O", "1a", 0.5583, 0.8369, 0.5895], ["O", "1a", 0.5986, 0.3438, 0.7671], ["O", "1a", 0.6116, 0.1756, 0.1866], ["O", "1a", 0.684, 0.6386, 0.1144], ["O", "1a", 0.743, 0.9617, 0.9109], ["O", "1a", 0.7439, 0.0321, 0.4406], ["O", "1a", 0.8214, 0.4064, 0.0136], ["O", "1a", 0.8958, 0.8203, 0.4877], ["O", "1a", 0.9177, 0.7047, 0.9486], ["O", "1a", 0.9434, 0.1705, 0.2632], ["O", "1a", 0.982, 0.4305, 0.6075]], "relaxed_in": "r²SCAN+U (U = 2.5 eV on Fe and 1.4 eV on Ti)", "starting_structure": "a calculated one from the Materials Project"}, "ground_state": {"method": "r²SCAN+U", "program": "dft", "energy_above_hull_meV_per_atom": 48}, "notes_on_the_results": {"notes": ["By their coarse meshes of k-points, the list's energies can be several meV off.", "The runs in the list of orders had another structure, spin state or filling of the orbitals than the ground state, so their energies don't measure the coupling of its spins.", "The polarisation is averaged over about 0.1 eV, and is negative since it favours the minority spin.", "The crystal's relaxation began in space group R3 with 36 atoms in the primitive cell, and didn't keep that symmetry.", "The magnetic order is undecided, since the lowest states are too close to rank with confidence. One of them has a net moment of 12.0 μB per formula unit, and the values are for another. Spins are opposed in all of the Cu2–Fe2 pairs at 2.93 Å and in all of the Cu1–Fe1 pairs at 2.95 Å.", "This is the lowest state found from 50 collinear starts. The list's distances and energies, per Cu or Fe atom, are from rougher runs with fewer k-points, on the structure to which parallel spins first relaxed. With the two compared states relaxed and with the full k-points, this state lies 40 meV per Cu or Fe atom below parallel spins. The order that is lowest in the list ends 3.7 meV per Cu or Fe atom above this one. The list leaves out further states, from −35 up.", "This order drops a symmetry axis through the Cu ions, whose partly filled d level can then take a filling of its orbitals that parallel spins may have missed. So its difference from parallel spins may not be a coupling of the spins, and the order is in doubt.", "Parallel spins gain 35 meV per Cu or Fe atom on leaving the crystal's symmetry, under which the electrons share a degenerate level's orbitals equally. That comes from filling some of those orbitals rather than others, together with the distortion, and mostly from the filling if the atoms hardly move. The comparison of the orders allows for it.", "The electrons with a U may settle in several states, and this is the lowest that a search found in this cell.", "The ground state's Fermi level lies about 0.2 eV below a gap of about 0.4 eV, with 1 hole between them for every 36 atoms. The minority spin has a gap of 0.86 eV, with the Fermi level within 0.05 eV of its lower edge.", "The crystal comes out as a metal with its U, which suits insulators: a U favours moments, and an order of charges or orbitals that would open a gap can be missed."]}}